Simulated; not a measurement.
{"material": "amorphous Sn₇₁Mg₂₂Ga₇ oxide", "nominal_atomic_percent": {"Ga": 2.55, "Mg": 8.01, "O": 63.57, "Sn": 25.87}, "how_its_cells_were_made": "The learned potential PET-MAD-S 1.6 cooled 6 melts of about 99 atoms (starting temperature 3400 to 3700 K) at 75 to 82 K/ps, with its pressure corrected to DFT's, to 45% of their starting temperature, and then to 300 K in a few ps. VASP, in r²SCAN+rVV10 without spin, then relaxed each glass's atoms and volume at 0 K. Springs kept the hot anions from pairing. So fast a quench leaves more disorder than a real glass has, and the composition may really crystallise or unmix.", "cell": "Number 6 of 6. One cell's values scatter about the glass's.", "atoms_in_the_cell": {"Ga": 2, "Mg": 8, "O": 63, "Sn": 26}, "structure": {"method": "A learned potential's quench, last relaxed in r²SCAN+rVV10 by our DFT code.", "cubic_cell_side_angstrom": 10.602, "positions_angstrom": {"Ga": [[8.71, 4.39, 10.03], [2.3, 0.82, 4.49]], "Mg": [[8.29, 3.6, 5.19], [3.41, 2.94, 2.46], [0.18, 4.27, 7.87], [7.83, 7.18, 1.04], [5.14, 2.68, 4.91], [5.6, 7.65, 6.85], [9.57, 5.8, 2.68], [4.22, 5.46, 0.48]], "O": [[3.64, 7.26, 10.53], [10.38, 5.02, 9.67], [8.99, 7.72, 10.01], [5.02, 6.45, 5.16], [4.26, 9.87, 10.51], [2.46, 6.61, 6.74], [0.81, 0.41, 8.11], [9.06, 9.3, 4.82], [8.5, 2.29, 1.56], [4.63, 3.12, 9.26], [1.35, 7.99, 3.99], [8.77, 1.9, 4.29], [9.67, 0.23, 2.31], [7.13, 3.28, 9.92], [2.52, 1.39, 6.3], [9.66, 6.7, 4.5], [1.99, 4.03, 6.66], [3.62, 0.83, 8.5], [9.65, 8.18, 1.97], [8.3, 5.02, 1.17], [7.02, 9.22, 0.64], [9.56, 2.68, 8.97], [5.15, 4.2, 1.71], [10.3, 6.22, 7.21], [3.93, 8.58, 7.8], [0.54, 6.09, 1.38], [4.58, 3.53, 6.69], [6.76, 7.99, 8.46], [0.43, 0.23, 4.93], [7.17, 6.75, 3.08], [0.95, 10.26, 0.15], [6.04, 6.6, 0.62], [6.77, 3.89, 3.77], [4.02, 4.19, 4.17], [5.99, 1.01, 5.41], [1.71, 5.57, 4.46], [6.95, 10.44, 3.18], [8.58, 0.75, 6.84], [6.38, 8.98, 5.27], [2.72, 5.13, 9.49], [4.01, 1.44, 3.72], [4.36, 9.43, 2.42], [4.11, 6.7, 2.47], [1.88, 8.35, 1.52], [6.13, 1.51, 1.07], [9.95, 3.63, 6.23], [1.53, 2.86, 9.16], [2.61, 4.61, 1.65], [7.74, 5.36, 8.76], [7.46, 6.6, 6.34], [3.39, 9.85, 5.19], [0.45, 2.6, 0.91], [4.79, 5.91, 7.82], [9.07, 8.98, 7.72], [6.48, 0.52, 8.92], [7.18, 3.23, 7.04], [1.68, 0.05, 2.86], [1.16, 7.78, 9.17], [8.85, 0.36, 10.1], [1.15, 8.88, 6.61], [9.97, 4.07, 3.46], [1.46, 2.47, 3.7], [3.29, 1.59, 0.85]], "Sn": [[5.04, 8.26, 0.9], [5.98, 4.35, 8.23], [7.79, 0.34, 4.97], [6.94, 3.46, 1.58], [4.82, 1.21, 10.13], [8.6, 6.98, 7.98], [7.85, 1.89, 8.38], [5.47, 5.52, 3.41], [0.78, 3.84, 4.96], [5.04, 10.25, 4.14], [2.71, 10.26, 1.23], [7.74, 9.44, 9.28], [10.16, 2.17, 2.75], [3.64, 5.22, 5.94], [0.75, 7.08, 5.73], [2.94, 7.03, 8.71], [3.06, 2.66, 7.83], [10.28, 10.23, 6.71], [7.86, 7.63, 4.73], [7.8, 0.35, 1.43], [0.09, 9.42, 3.33], [2.12, 6.59, 2.6], [0.28, 8.04, 0.27], [0.28, 1.32, 9.84], [2.81, 10.08, 7.16], [1.32, 4.37, 0.14]]}}, "density": {"method": "The volume that VASP's r²SCAN+rVV10 gave after the learned potential's quench.", "known_error": "It was 4% from the measured density (root mean square) in 45 oxide glasses and dense films.", "g_per_cm3": 6.17}, "thermal_conductivity": {"method": "Calculated by the harmonic theory of Allen and Feldman, in r²SCAN+rVV10 without spin, by our plane-wave PAW DFT code. That relaxed the cell's atoms again at its volume, to 0.003 eV/Å, and found its force constants by perturbation theory, at 500 eV and Γ. They were interpolated to 4×4×4 wavevectors, with the long-ranged forces of the Born charges. A mode's diffusivity sums its couplings to the others by the heat flux, and we gave that sum's delta function a Gaussian's standard deviation of 1.1 meV, which is four spacings of the lower half of the modes. The modes have Bose–Einstein statistics, and the structure is frozen at every temperature. Anharmonicity, the long free paths of sound waves, any electrons' heat and a film's interfaces are left out.", "known_error": "It usually reads low, and it failed its check on films. For about 55 bulk oxide glasses at room temperature, it gave a median 0.8 of the measured value, and 0.65 to 1.1 for eight in ten. About a quarter of those were measured as diffusivities, which we multiplied by our own heat capacities. For 19 oxide and nitride films the median was 0.8 too, but that range was 0.5 to 1.6, and it predicted the changes between one laboratory's films no better than assuming none. In–Zn and In–Ga–Zn oxides read 0.45 to 0.75, and no oxide of Hf or Zr could be checked. Other temperatures are nearly unchecked, and the cold values can be much lower still, as Si₃N₄'s was at 100 K.", "at_300_k_w_per_m_k": 0.891, "along_x_y_and_z_at_300_k_w_per_m_k": [0.899, 0.845, 0.93], "by_temperature_w_per_m_k": {"100 K": 0.445, "150 K": 0.619, "200 K": 0.743, "250 K": 0.83, "300 K": 0.891, "400 K": 0.966, "500 K": 1.01, "600 K": 1.03}}, "dielectric_response": {"method": "Perturbation theory in r²SCAN+rVV10 by our DFT code, on a shifted 2×2×2 mesh, with the ions' part from the harmonic modes at Γ. One soft mode can dominate that part in a cell.", "known_error": "These weren't themselves checked against measurements. In 356 oxide cells both constants were a median 2% above those of a method in VASP, whose static constant erred by about 25% against measured oxides. That one was 1.6 to 1.8 times too high for five of nine films with much La or Zr, and only 0.4 to 0.6 of the four highest measured constants, those of Nb₂O₅, SrTa₂O₆, LaLuO₃ and a bismuth borate.", "electronic_dielectric_constant": 4.13, "static_dielectric_constant": 14.7, "mean_born_charges_e": {"Ga": 3.11, "Mg": 2.21, "O": -2.06, "Sn": 4.07}}, "run_times": ["r²SCAN+rVV10 relaxation, perturbation theory with a field and Allen–Feldman sums in our DFT code (99 atoms): 660 s on 16 vCPUs (AMD EPYC)."]}